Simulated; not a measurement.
{"series": "The residual resistivity of amorphous Ta–N", "what_changes": "the share of N", "about": "These values are gathered from the members' own records, and the series may have further members that aren't given here. A pair of members is compared in the methods that have both. The methods disagree on it if two put it in opposite orders, each by more than any stated margin, and it's otherwise too close to tell if one is within that margin. Signs are counted likewise. A percentage is null where the mean size is within the margin. Agreement between methods doesn't show that they're right.", "quantities": [{"quantity": "the residual resistivity, in µΩ·cm", "methods_and_checks": ["The Kubo–Greenwood formula on plane-wave DFT in VASP, with our own extrapolation from an added scattering rate η to none, in three glasses of about 140 atoms that a learned potential quenched, with their atoms at rest after relaxations by a learned potential and then PBEsol. The cells' scatter leaves a value unsure by several per cent or more, in all the methods alike, so close members' order is unsure. We haven't tested the size of the glass's cell, or the speed of its quench. This method missed its lab check on glasses. r²SCAN (or PBEsol, for one with moments) was off by a factor of 1.5 on average, where our limit for passing is 1.35, against the measured resistivities of 14 amorphous alloys of transition metals with Si, Al or N. It was too low for 12 of them, and sevenfold too low for the richest in Si. It also put two of Ti with Si in the wrong order, among three pairs that differ only in composition. All were of two elements, only one had N, and none had Cu, Ru, Rh, Ir, B, C, O or two transition metals."], "members": [{"member": "33.3 at.% N", "note": "A glass began to crystallise in its first quench, and was cooled again faster.", "r²SCAN": 214.0, "PBEsol": 202.0, "LDA": 198.0}, {"member": "50.0 at.% N", "note": "Above about 300 µΩ·cm, localisation and the functionals' too small gaps matter, so the true value may be far higher.", "r²SCAN": 310.0, "PBEsol": 281.0, "LDA": 278.0}], "agreement": {"margin": 10.0, "all methods": {"on_each_member's_sign": {"agree": 2, "disagree": 0}, "on_each_pair's_order": {"agree": 1, "disagree": 0}}, "PBEsol against r²SCAN": {"on_each_member's_sign": {"agree": 2, "disagree": 0}, "on_each_pair's_order": {"agree": 1, "disagree": 0}, "mean_difference": -20.5, "mean_absolute_difference_as_percent_of_the_mean_size": 7.8, "mean_absolute_difference_in_changes_between_members_as_percent_of_their_mean_size": 17.7}, "LDA against r²SCAN": {"on_each_member's_sign": {"agree": 2, "disagree": 0}, "on_each_pair's_order": {"agree": 1, "disagree": 0}, "mean_difference": -24.0, "mean_absolute_difference_as_percent_of_the_mean_size": 9.2, "mean_absolute_difference_in_changes_between_members_as_percent_of_their_mean_size": 16.7}}}]}